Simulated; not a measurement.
{"formula": "Ba5MgAg2", "space_group": "I4/mcm", "property": "magnetic ground state among collinear orders", "method": {"name": "r²SCAN", "program": "dft", "known_error": "On metals with no moment on V to Ni or in an f shell in our tests, it told rightly whether a magnet has a net moment or is an antiferromagnet in 4 of 7, gave moments to 7 of 18 that have no magnetic order, and made weak magnets' moments several times too large. Its competing phases and elements may have used any of our builds. Put on one zero, their energies agreed within 0.13 meV per atom in nine of ten, but about one magnetic run in fifty ended in another state."}, "notes": ["The moments are spins alone, and a site's is that within a sphere whose radius is about 0.4 of its atom's shortest bond.", "The polarisation is averaged over about 0.1 eV, and is negative since it favours the spin of the negative moments.", "r²SCAN can give a metal moments that are too large, or that the real one lacks, and can choose the wrong order."], "caution": "Some of these results are doubtful; see the notes after them.", "values": {"magnetic_order": "ferrimagnetic", "kind_of_order_is_decided_in_this_method": false, "net_moment_μB_per_formula_unit": 0.01, "magnetisation_T": 0.0, "site_moments_μB": {"Mg": 0.19}, "spin_polarisation_at_fermi_level_percent": -31, "list_of_orders": [{"order": "parallel spins on Mg", "energy_meV_per_magnetic_atom": 0}, {"order": "parallel spins (0.2 μB on only half of the Mg)", "energy_meV_per_magnetic_atom": 3.6}, {"order": "spins opposed in all of the Mg–Mg pairs at 8.42 Å", "energy_meV_per_magnetic_atom": 11.1}, {"order": "no moments", "energy_meV_per_magnetic_atom": 42}]}, "structure": {"cell": {"a": 9.181, "c": 16.846}, "sites": [["Ba", "4c", 0, 0, 0], ["Ba", "16l", 0.1676, 0.6676, 0.1384], ["Mg", "4a", 0, 0, 0.25], ["Ag", "8h", 0.3838, 0.8838, 0]], "relaxed_in": "r²SCAN", "starting_structure": "a calculated one from the Alexandria database"}, "ground_state": {"method": "r²SCAN", "program": "dft", "energy_above_hull_meV_per_atom": 2}, "notes_on_the_results": {"notes": ["Another order lies about as low in the rougher runs, and the net moment is small, so the kind of order isn't decided.", "By their coarse meshes of k-points, the list's energies can be several meV off.", "The sites' moments are largely cancelled by an opposed spin that is spread over the other atoms and between them.", "This is the lowest state found from nine collinear starts. The list's distances and energies, per Mg, are from rougher runs with fewer k-points, on the structure relaxed from parallel spins. With the full k-points, and relaxed only where that promised a gain, the best other state whose large spins aren't parallel lies 9.0 meV per Mg higher. The list leaves out further states, from +9.8 up."]}}